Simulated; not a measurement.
{"formula": "Hf3GeO8", "space_group": "P-43m", "property": "point defect", "of": {"defect": "O vacancy", "site": ["O", "4e", 0.6997, 0.6997, 0.6997]}, "method": {"name": "DD-RSH-CAM supercell at one k-point, with the atoms held where r²SCAN left them after a search in PBEsol, and corrected for its size", "program": "VASP 6.6.1, with our DFT code for the band gap and the permittivities, and pydefect 0.10.1 for the correction", "known_error": "Seven anion vacancies' levels were 0.2 eV from measured ones on average."}, "notes": ["The remaining notes are on the crystal's structure and ground state.", "The gap in r²SCAN is typically 20 to 30% too narrow, by our tests."], "caution": "Some of these results are doubtful; see the notes after them.", "values": {"host_band_gap_eV": 7.2, "stable_charges": [2, 0], "further_charges_may_be_stable": true, "transition_levels": [{"charges": "+2/0", "above_valence_band_eV": 3.69, "below_conduction_band_eV": 3.51}]}, "structure": {"cell": {"a": 5.036}, "sites": [["Hf", "3c", 0, 0.5, 0.5], ["Ge", "1a", 0, 0, 0], ["O", "4e", 0.2043, 0.2043, 0.2043], ["O", "4e", 0.6997, 0.6997, 0.6997]], "relaxed_in": "r²SCAN", "starting_structure": "a calculated one from the Alexandria database"}, "ground_state": {"method": "r²SCAN", "program": "our DFT code", "energy_above_hull_meV_per_atom": 13, "magnetic_order": "none"}, "notes_on_the_results": {"notes": ["Charges from +2 to −4 were calculated, in a supercell of 96 atoms whose images lie 10.1 Å apart. There, at one mean-value k-point, away from Γ, VASP relaxed 20 defect structures with PBEsol, and then, with r²SCAN, the best at each charge that the defect held. A relaxation stops, often at its first step in the second functional, once it is predicted to gain under 4 meV more in the first or 8 meV in the second, and that gain is counted. One that runs out of steps may have up to 50 meV left. The size correction (after Kumagai and Oba) uses a static permittivity of 19.7. Of two sites it is on the one that is lowest at a charge of +2, by 0.11 eV in PBEsol. Its other charges were started only there, and on another site its levels may differ.", "VASP then ran DD-RSH-CAM on seven of the defect's structures and on the perfect cell, with the atoms held. Those are the states that were stable in r²SCAN or might become so, and the hybrid hasn't tested any other charge. The valence-band top is the perfect cell's highest level, moved by r²SCAN's step from its k-point to the true top, and the gap of 7.2 eV is DD-RSH-CAM's by our DFT code. These values leave out spin–orbit coupling, which hardly changes the ground state's gap. DD-RSH-CAM's share of exact exchange falls from 100% at short range to 22% at long range, which is the inverse of the crystal's electronic permittivity, and is half way between at 0.3 Å. Where a band edge is made of d levels whose shell isn't full, DD-RSH-CAM's gap can be far too wide: by 1 to 3 eV in the monoxides from MnO to NiO (Liu et al., 2020, J. Phys.: Condens. Matter 32, 015502). In our tests it is 0.7 eV too wide in TiO₂, whose shell is empty, and in LiCoO₂, whose cobalt has no moment, it is 6.5 eV where HSE06 gives 4.2.", "The study in r²SCAN has these doubts. A charge more negative than −2 would be unusual for this defect, and isn't counted. Whether a charge more negative than 0 is stable isn't known, since that turns on an energy that this method can't give. The hybrid ran only on its structures, so a level beside a charge of −3 isn't settled here either.", "As the Fermi level rises through the gap, the defect's charge seems to go from +2 to 0, then −3, then −4. (+2/0) lies 3.69 eV above the valence-band top and 3.51 eV below the conduction-band bottom. It takes more than one electron at once (negative U), and there the charge +1 lies 0.38 eV higher. (0/−3) isn't settled, and came out 6.34 eV above the valence-band top and 0.86 eV below the conduction-band bottom. It takes more than one electron at once (negative U), and there the charge −1 lies 0.32 eV higher and −2 lies 0.04 eV higher. (−3/−4) isn't settled, and came out 6.64 eV above the valence-band top and 0.56 eV below the conduction-band bottom.", "Counting from the valence-band top, the study from r²SCAN's energies, in HSE06's gap of 6.1 eV, has (+2/0) at 2.80 eV; (0/−3) at 5.54 eV; (−3/−4) at 5.95 eV. That puts (+2/0) 3.30 eV, (0/−3) 0.56 eV and (−3/−4) 0.16 eV below HSE06's conduction-band bottom. Not all of that study's levels are settled.", "At a charge of +2, its 3 nearest Hf (at first 2.08 Å away) move about 0.2 Å outwards. At a charge of 0, one O atom nearby moves 2.5 Å, into the empty site (so that the vacancy is then on that atom's site), and then has 3 Hf at 2.08 to 2.16 Å. At a charge of −3, with one unpaired electron and 59% of the atoms' spin on one Hf, one O atom nearby moves 2.2 Å, into the empty site (so that the vacancy is then on that atom's site), and then has 3 Hf at 2.00 to 2.18 Å, while one other O atom moves 1.2 Å away from the site. At a charge of −4, with two unpaired electrons and 53% of the atoms' spin on one Hf and one Ge, one O atom nearby moves 2.2 Å, into the empty site (so that the vacancy is then on that atom's site), and then has 3 Hf at 2.03 to 2.21 Å, while one other O atom moves 1.4 Å away from the site.", "At a charge of +1, DD-RSH-CAM leaves a force of 1.1 eV/Å, net of any in the perfect cell, on an atom of a localised state that misses being stable by 0.38 eV, so that state might gain up to some tenths of an eV by relaxing.", "At a charge of −3 or −4 the defect has more electrons than its kind usually holds. The extra electrons may be trapped on the host's atoms beside it, and no run shows whether they would be lower if trapped far away.", "Each charge's spin was chosen at a k-point that splits degenerate levels, and in PBEsol unless another came close there, so a higher one may be the true one. At a charge of 0, −3 and −4 the vacancy has moved from the site that is named to a neighbouring one, which may be of another kind. Only the nearest neighbours are listed, so longer bonds may be left out.", "Another form of this crystal is 1 meV per atom lower, so this one may be unstable to a distortion that this supercell can't hold."]}, "run_times": {"this_property": ["Our DFT code, r²SCAN DFPT permittivity and Born charges with their ground state (12 atoms, 5×5×5 k-mesh, further k-points of its own for the field's response): 11 s on 4 vCPUs (AMD EPYC).", "Our DFT code, RPA@r²SCAN dielectric matrix at one q-point with its ground state (12 atoms, 4 k-points, 1,147 empty bands, 150 eV screening cutoff): 10 s on 16 vCPUs (AMD EPYC).", "Our DFT code, DD-RSH-CAM single point (12 atoms, 54 k-points): 23 s on 16 vCPUs (AMD EPYC).", "Our DFT code, DD-RSH-CAM's screened stand-in single point with band energies (12 atoms, 54 k-points, bands at 1 k-point): 32 s on 16 vCPUs (AMD EPYC).", "Our DFT code, r²SCAN single point (12 atoms, 5×5×5 k-mesh): 7 s on 4 vCPUs (AMD EPYC).", "Our DFT code, HSE06 single point with band energies (12 atoms, 54 k-points, bands at 1 k-point): 20 s on 16 vCPUs (AMD EPYC).", "Our DFT code, r²SCAN single point with band energies (12 atoms, 128 k-points, bands at 4 k-points): 7 s on 4 vCPUs (AMD EPYC).", "Our DFT code, r²SCAN DFPT Γ-point phonons, permittivity and Born charges with their ground state (12 atoms, 5×5×5 k-mesh, further k-points of its own for the field's response): 22 s on 16 vCPUs (AMD EPYC).", "pydefect, finite-size charge corrections, 29 runs: 2 to 4 s each on 4 vCPUs, summing to 90 s.", "Its runs, timed or not, include those on the perfect crystal, and the semilocal search for the defect's structures."]}}